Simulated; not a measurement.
{"series": "Films of Pd3In (space group Pm-3m) with diffuse faces", "what_changes": "the face and the current's direction", "about": "These values are gathered from the members' own records, and the series may have further members that aren't given here. A pair of members is compared in the methods that have both. The methods disagree on it if two put it in opposite orders, each by more than any stated margin, and it's otherwise too close to tell if one is within that margin. Signs are counted likewise. A percentage is null where the mean size is within the margin. Agreement between methods doesn't show that they're right.", "quantities": [{"quantity": "the resistivity at 10 nm and 295 K, in µΩ cm", "methods_and_checks": ["Plane-wave PAW DFT, on perfect crystals, each at its functional's own 0 K lattice. Each film or square line is a flawless single crystal at 295 K, with the bulk's bands, and with walls that are assumed to scatter every electron diffusely. Grain boundaries, liners, surface states and confinement are left out, so the narrowest widths only show that model's limit. It's solved in the relaxation-time approximation, in which each state takes the transport time of the nearest patch of the Fermi surface in the bulk's full Boltzmann solution for scattering by phonons. A mean is over 192 evenly spread orientations, as for long grains in series. This model passed its lab check on elemental metals' films. With diffuse faces the main method differed from 16 measured rises in resistivity of thin single-crystal films, of 6 elemental metals and nearly all from one laboratory, by 39% on average (12 too low), where our limit for passing is 50%, and gave about half of the one magnet's. It differed from 12 less certain values by a factor of 1.5 on average. An earlier study of this model missed a stricter limit on more films. Lines are unchecked. No compound has a firm check. The indices count a conventional cell whose a, b and c are 4.00, 4.00 and 4.00 Å."], "members": [{"member": "(001), with the current along [100]", "r²SCAN": 16.1, "PBEsol": 16.1, "RPBE": 18.5, "r²SCAN with spin–orbit coupling": 16.9}, {"member": "(001), with the current at right angles to [100]", "r²SCAN": 16.1, "PBEsol": 16.1, "RPBE": 18.5, "r²SCAN with spin–orbit coupling": 16.9}, {"member": "(110), with the current along [001]", "r²SCAN": 15.5, "PBEsol": 15.5, "RPBE": 17.9, "r²SCAN with spin–orbit coupling": 16.2}, {"member": "(110), with the current at right angles to [001]", "r²SCAN": 16.3, "PBEsol": 16.6, "RPBE": 18.8, "r²SCAN with spin–orbit coupling": 17.3}, {"member": "(111), with the current along [10-1]", "r²SCAN": 15.3, "PBEsol": 15.7, "RPBE": 17.9, "r²SCAN with spin–orbit coupling": 16.4}, {"member": "(111), with the current at right angles to [10-1]", "r²SCAN": 15.3, "PBEsol": 15.7, "RPBE": 17.9, "r²SCAN with spin–orbit coupling": 16.4}], "agreement": {"margin": 0.2, "all methods": {"on_each_member's_sign": {"agree": 6, "disagree": 0}, "on_each_pair's_order": {"agree": 9, "disagree": 0, "too_close_to_tell": 6}}, "PBEsol against r²SCAN": {"on_each_member's_sign": {"agree": 6, "disagree": 0}, "on_each_pair's_order": {"agree": 9, "disagree": 0, "too_close_to_tell": 6}, "mean_difference": 0.183, "mean_absolute_difference_as_percent_of_the_mean_size": 1.2, "mean_absolute_difference_in_changes_between_members_as_percent_of_their_mean_size": 43.7}, "RPBE against r²SCAN": {"on_each_member's_sign": {"agree": 6, "disagree": 0}, "on_each_pair's_order": {"agree": 9, "disagree": 0, "too_close_to_tell": 6}, "mean_difference": 2.48, "mean_absolute_difference_as_percent_of_the_mean_size": 15.8, "mean_absolute_difference_in_changes_between_members_as_percent_of_their_mean_size": 21.2}, "r²SCAN with spin–orbit coupling against r²SCAN": {"on_each_member's_sign": {"agree": 6, "disagree": 0}, "on_each_pair's_order": {"agree": 9, "disagree": 0, "too_close_to_tell": 6}, "mean_difference": 0.917, "mean_absolute_difference_as_percent_of_the_mean_size": 5.8, "mean_absolute_difference_in_changes_between_members_as_percent_of_their_mean_size": 38.7}}}]}